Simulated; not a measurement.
{"formula": "Sc6Zn2ON", "space_group": "Fm-3m", "property": "orbital make-up of the electronic states", "method": {"name": "r²SCAN, with Löwdin's projections of the states", "program": "our DFT code", "known_error": "In our tests on 61 crystals, our DFT code and VASP agreed within 0.05 eV on a centre and 1 point on a share nine times in ten, but another choice of orbitals often changes a share by 10 to 60% of itself, and typically moves a centre by 0.1 eV, or by 0.3 for an early metal's d and 0.7 for a metal's p."}, "notes": ["Our DFT code projects the states on free atoms' orbitals, made orthogonal by Löwdin's method, and our own script averages over energy, so counts and shares are approximate.", "A shell's centre is the mean energy of the middle 80% of its filled states, over all its element's atoms, and its marks are the means around their 10% and 90% points. Its count includes its share of the bonds, so a formally empty shell has one too.", "What a shell has below the lowest energy that is counted, as in the 2s bands of N, O and F, is left out, so its count can be short.", "In our tests against measurement (in arXiv:1505.05245 and arXiv:2007.11150), r²SCAN put the d states of Zn and Cd 1.6 to 3.2 eV too high.", "Energies are from the Fermi level, and states are counted down to −12 eV, or −17 for Zn 3d. A shell may have gaps between its marks, so its centre is a mean and needn't be a level. Weight in a distant band can pull a mark far out, and the centre too.", "Densities of states are of both spins, and are converged to about 5%, except beside narrow peaks and in dips. Those at the Fermi level are averaged over about 0.1 eV, so beside a steep edge they take in its tail.", "The rest of the states lies in shells that aren't named, such as most elements' outer s, or in no orbital, as between the atoms. Most metals' empty p shells aren't projected on, so their neighbours' counts and shares take in part of that weight.", "The d shell of Sc is wide enough to take in part of the neighbours' states, so its weight in the filled states and at the Fermi level can be too high."], "structure": {"cell": {"a": 8.732}, "sites": [["Sc", "24e", 0.2518, 0, 0], ["Zn", "8c", 0.25, 0.25, 0.25], ["O", "4a", 0, 0, 0], ["N", "4b", 0.5, 0.5, 0.5]], "relaxed_in": "r²SCAN", "starting_structure": "a calculated one from the Alexandria database"}, "values": {"filled_shells": {"Sc 3d": {"electrons_per_atom": 1.9, "centre_eV": -1.76, "lower_mark_eV": -5.7, "upper_mark_eV": -0.4}, "Zn 3d": {"electrons_per_atom": 9.9, "centre_eV": -6.7, "lower_mark_eV": -6.8, "upper_mark_eV": -6.7}, "O 2p": {"electrons_per_atom": 5.0, "centre_eV": -7.01, "lower_mark_eV": -7.2, "upper_mark_eV": -5.6}, "N 2p": {"electrons_per_atom": 4.2, "centre_eV": -4.59, "lower_mark_eV": -5.4, "upper_mark_eV": -4.2}}, "states_at_the_fermi_level_per_eV_per_atom": 0.38, "mean_states_per_eV_per_atom_in_ranges_from_the_fermi_level": {"−1.5 to 0 eV": 0.64, "−0.3 to 0 eV": 0.29, "0 to 0.3 eV": 0.42, "0 to 1.5 eV": 0.73}, "shares_at_the_fermi_level_percent": {"Sc 3d": 96, "Zn 3d": 1, "the rest": 3}, "states_at_the_fermi_level_per_eV_per_atom_of_its_element": {"Sc 3d": 0.61, "Zn 3d": 0.015, "O 2p": 0.01, "N 2p": 0.012}}, "ground_state": {"method": "r²SCAN", "program": "our DFT code", "energy_above_hull_meV_per_atom": 0, "magnetic_order": "none"}, "notes_on_the_results": {"notes": ["Within 1.5 eV of the Fermi level the density of states, per eV and atom and averaged over about 0.1 eV, is highest (1.93) at −0.60 eV. It stays above half of that from −0.72 to −0.48 eV. Within 1.5 eV of the Fermi level it is lowest (0.17) at −0.30 eV."]}, "run_times": {"this_property": ["Our DFT code, r²SCAN single point with density of states (10 atoms, 7×7×7 k-mesh, 13×13×13 k-mesh for the density of states): 28 s on 4 vCPUs (AMD EPYC)."]}}